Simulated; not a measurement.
{"formula": "Ag2CuS2", "space_group": "Immm", "property": "orbital make-up of the electronic states", "method": {"name": "r²SCAN, with Löwdin's projections of the states", "program": "our DFT code", "known_error": "In our tests on 61 crystals, our DFT code and VASP agreed within 0.05 eV on a centre and 1 point on a share nine times in ten, but another choice of orbitals often changes a share by 10 to 60% of itself, and typically moves a centre by 0.1 eV, or by 0.3 for an early metal's d and 0.7 for a metal's p."}, "notes": ["Our DFT code projects the states on free atoms' orbitals, made orthogonal by Löwdin's method, and our own script averages over energy, so counts and shares are approximate.", "A shell's centre is the mean energy of the middle 80% of its filled states, over all its element's atoms, and its marks are the means around their 10% and 90% points. Its count includes its share of the bonds, so a formally empty shell has one too.", "Energies are from the Fermi level, and states are counted down to −12 eV, or −17 for S 3p. A shell may have gaps between its marks, so its centre is a mean and needn't be a level. Weight in a distant band can pull a mark far out, and the centre too.", "Densities of states are of both spins, and are converged to about 5%, except beside narrow peaks and in dips. Those at the Fermi level are averaged over about 0.1 eV, so beside a steep edge they take in its tail.", "The rest of the states lies in shells that aren't named, such as most elements' outer s, or in no orbital, as between the atoms. Most metals' empty p shells aren't projected on, so their neighbours' counts and shares take in part of that weight."], "values": {"filled_shells": {"Ag 4d": {"electrons_per_atom": 9.8, "centre_eV": -4.19, "lower_mark_eV": -5.6, "upper_mark_eV": -2.7}, "Cu 3d": {"electrons_per_atom": 9.5, "centre_eV": -2.93, "lower_mark_eV": -4.6, "upper_mark_eV": -1.8}, "S 3p": {"electrons_per_atom": 4.9, "centre_eV": -3.9, "lower_mark_eV": -6.2, "upper_mark_eV": -1.1}}, "states_at_the_fermi_level_per_eV_per_atom": 0.35, "mean_states_per_eV_per_atom_in_ranges_from_the_fermi_level": {"−1.5 to 0 eV": 0.37, "−0.3 to 0 eV": 0.34, "0 to 0.3 eV": 0.29, "0 to 1.5 eV": 0.15}, "shares_at_the_fermi_level_percent": {"S 3p": 48, "Cu 3d": 28, "Ag 4d": 6, "the rest": 17}, "states_at_the_fermi_level_per_eV_per_atom_of_its_element": {"Ag 4d": 0.057, "Cu 3d": 0.5, "S 3p": 0.43}}, "structure": {"cell": {"a": 3.389, "b": 4.446, "c": 13.207}, "sites": [["Ag", "4i", 0, 0, 0.2979], ["Cu", "2a", 0, 0, 0], ["S", "4j", 0.5, 0, 0.1155]], "relaxed_in": "r²SCAN", "starting_structure": "a calculated one from the Alexandria database"}, "ground_state": {"method": "r²SCAN", "program": "our DFT code", "energy_above_hull_meV_per_atom": 81, "magnetic_order": "none"}, "notes_on_the_results": {"notes": ["Within 1.5 eV of the Fermi level the density of states, per eV and atom and averaged over about 0.1 eV, is highest (0.73) at the lower end of that range. Within 1.5 eV of the Fermi level it is lowest (0.033) at +1.15 eV."]}, "run_times": {"this_property": ["Our DFT code, r²SCAN single point with density of states (5 atoms, 11×11×11 k-mesh, 20×20×20 k-mesh for the density of states): 27 s on 16 vCPUs (Intel Xeon)."]}}